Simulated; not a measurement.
{"formula": "HgSO4", "space_group": "Pmn2_1", "property": "relaxed structure and ground state", "method": {"name": "PBE0", "program": "dft", "in_general": "The crystal is relaxed with density functional theory in a plane-wave PAW code, using PBE0, a hybrid functional with a quarter of exact exchange, with spin. DFT starts from a learned potential's guess (PET-MAD or PET-OMat) where that lies near the starting structure, and from the starting structure too where the guess goes far. A few collinear magnetic orders are tried wherever a moment survives, and the relaxation keeps the starting symmetry unless such an order lowers it. All this is at 0 K, for perfectly ordered crystals, without zero-point energy, spin–orbit coupling, a Hubbard U or long-range dispersion forces. Here r²SCAN relaxes each crystal first and searches its magnetic orders. PBE0 then relaxes it again on a coarser k-mesh, and its energy is corrected to the usual mesh by the change that r²SCAN shows between the two. In HSE06, where we tested it, that leaves an error of about 2 meV per atom in an insulator, and up to 20 in a metal. Where both functionals give a crystal no moments and a gap of over 0.15 eV, and r²SCAN shows that the coarser mesh displaces its structure, that is corrected in the same way.", "caveats": ["Here k is in the reciprocal axes of the conventional cell. PBE0 is meant for wide gaps. In our tests, those that it put under 5 eV were 0.5 eV too wide on average, though ZnO's and AgCl's were a little too narrow."]}, "values": {"volume_Å3_per_atom": 13.12, "density_g_per_cm3": 6.26, "formation_energy_eV_per_atom": -1.078, "band_gap_eV": 3.97, "least_direct_gap_eV": 4.47, "magnetic_order": "none"}, "structure": {"cell": {"a": 6.565, "b": 4.873, "c": 4.919}, "sites": [["Hg", "2a", 0, 0.1739, 0], ["S", "2a", 0, 0.6801, 0.4874], ["O", "2a", 0, 0.3861, 0.4231], ["O", "2a", 0, 0.7123, 0.7834], ["O", "4b", 0.1785, 0.8191, 0.3613]], "relaxed_in": "PBE0", "starting_structure": "a measured one from the Crystallography Open Database", "before_relaxation": {"space_group": "Pmn2_1", "cell": {"a": 6.572, "b": 4.778, "c": 4.812}, "sites": [["Hg", "2a", 0, 0.1724, 0], ["S", "2a", 0, 0.6745, 0.4944], ["O", "2a", 0, 0.3709, 0.432], ["O", "2a", 0, 0.7124, 0.7893], ["O", "4b", 0.1791, 0.8104, 0.3561]]}}, "measured": ["Measured at an unlisted temperature: a = 6.572 Å, b = 4.778 Å and c = 4.812 Å (Zeitschrift für Kristallographie 153, 121, 1980; COD 8103528). The relaxed volume is 4.2% larger. In the measured cell, the relaxed fractional coordinates put every atom within 0.08 Å of its measured place."], "notes_on_the_results": {"notes": ["Relaxed HgSO₄: space group Pmn2_1, 12 atoms in the primitive cell, 13.12 Å³ per atom, 6.26 g/cm³", "Neighbours: Hg has 7 O at 2.22 to 2.83 Å [1 more O at 3.02 Å]. S has 4 O (1 at 1.46, 1 at 1.47 and 2 at 1.49 Å). O1 has 1 S at 1.47 Å and 1 Hg at 2.32 Å (S–O–Hg 129°). O2 has 1 S at 1.46 Å and 2 Hg at 2.49 and 2.83 Å. O3 has 1 S at 1.49 Å and 2 Hg at 2.22 and 2.74 Å.", "Formation energy: −1.078 eV per atom, from bcc Hg (space group Im-3m; PBE0 puts this form 18 meV per atom lower than α-Hg), orthorhombic S₈ (space group Fddd) and O₂ molecules.", "Magnetism: no moments.", "r²SCAN had relaxed the crystal to 12.85 Å³ per atom.", "Band gap (PBE0): 3.97 eV, indirect, from a point near k = (0.43, 0.5, 0) to Γ. The least direct gap is 4.47 eV, at Γ. On this structure r²SCAN's gap is 2.02 eV, and its least direct gap is 2.42 eV. Here k is in the reciprocal axes of the conventional cell. PBE0 is meant for wide gaps. In our tests, those that it put under 5 eV were 0.5 eV too wide on average, though ZnO's and AgCl's were a little too narrow."]}, "run_times": {"this_calculation": ["r²SCAN single point, 3 runs (12 atoms): from 7 s (32 k-points) to 18 s (240 k-points) on 4 vCPUs, summing to 34 s.", "r²SCAN relaxation, 3 runs (12 atoms): from 11 s (72 k-points, 3 steps) to 27 s (240 k-points, 2 steps) on 4 vCPUs, summing to 50 s.", "PBE0 relaxation (12 atoms, 32 k-points, 9 steps): 32 s on 16 vCPUs (AMD EPYC).", "r²SCAN single point with band energies, 3 runs (12 atoms, 72 k-points): from 8 s (bands at 7 k-points) to 21 s (bands at 102 k-points) on 4 vCPUs (AMD EPYC), summing to 41 s.", "PBE0 single point with band energies (12 atoms, 64 k-points, bands at 3 k-points): 23 s on 16 vCPUs (AMD EPYC).", "Together these used 23 vCPU-minutes."]}}